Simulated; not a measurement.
{"formula": "Hf2Si", "space_group": "I4/mcm", "property": "plasma frequency and Fermi velocity", "method": {"name": "r²SCAN", "program": "The DFT code and BoltzTraP2 26.3.1", "known_error": "In our tests on 28 metals, its plasma frequencies missed the measured ones by 13% in the median and were mostly too high, most of all in the magnets Fe and FeSn, at 1.7 and 2.6 times the measured."}, "notes": ["BoltzTraP2 interpolated the bands from 1183 irreducible k-points. The sums over the Fermi surface are at 300 K, without spin–orbit coupling. The plasma frequency is Drude's, unscreened. All electrons are taken to have one mean free path λ, which isn't calculated. Correlations that make electrons heavier are left out."], "caution": "Some of these results are doubtful; see the notes after them.", "values": {"plasma_frequency_eV": 3.53, "rms_fermi_velocity_1e5_m_per_s": 4.73, "resistivity_times_mean_free_path_1e-16_ohm_m2": 20.6, "lowest_plasma_frequency_eV": 2.8, "highest_plasma_frequency_eV": 4.66, "resistivity_times_mean_free_path_along_best_axis_1e-16_ohm_m2": 12.3, "resistivity_times_mean_free_path_along_worst_axis_1e-16_ohm_m2": 31.3}, "structure": {"cell": {"a": 6.556, "c": 5.171}, "sites": [["Hf", "8h", 0.1568, 0.6568, 0], ["Si", "4a", 0, 0, 0.25]], "relaxed_in": "r²SCAN", "starting_structure": "a calculated one from the Materials Project"}, "ground_state": {"method": "r²SCAN", "program": "dft", "energy_above_hull_meV_per_atom": 0, "magnetic_order": "none"}, "notes_on_the_results": {"notes": ["The plasma frequency is 2.80 eV in the ab plane and 4.66 along c, with a root mean square of 3.53.", "The resistivity times λ is 31.3 × 10⁻¹⁶ Ω m² in the ab plane and 12.3 along c, with a harmonic mean of 20.6.", "These figures aren't quite converged: between the two densest k-meshes that were used, the lowest, the middle and the highest plasma frequency differ by 0.01, 0.01 and 0.30 eV, and their root mean square by 4%."]}, "run_times": {"this_property": ["r²SCAN single point with band energies, 2 runs (6 atoms, 8×8×8 k-mesh): 10 s (bands at 75 k-points) and 13 s (bands at 196 k-points) on 4 vCPUs (AMD EPYC).", "r²SCAN single point with band energies, 5 runs (6 atoms, 8×8×8 k-mesh): from 5 s (bands at 320 k-points) to 22 s (bands at 1,183 k-points) on 16 vCPUs, summing to 61 s.", "BoltzTraP2, band interpolation and Boltzmann transport, 4 runs (6 atoms, 5 bands): from 5 s (75 irreducible k-points) to 19 s (1,183 irreducible k-points) on 4 vCPUs (AMD EPYC), summing to 36 s.", "Together these used 20 vCPU-minutes."]}}